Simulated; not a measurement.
{"formula": "Hf2Ni9Cu", "space_group": "P4/mmm", "property": "magnetocrystalline anisotropy and orbital moments", "method": {"name": "r²SCAN with spin–orbit coupling, in the projected form, by second variation, summed by tetrahedra, without the spins' canting", "program": "dft", "known_error": "On 20 ferromagnetic metals in our tests, given their measured structures and orders, it had the measured easy direction for 16 and the anisotropy constant within a factor of two for 10, but another order can reverse its sign. r²SCAN has no unique form for spins that can tilt. On 60 random magnets with small cells, in the DFT code but with smearing, older PAW data and coarser k-meshes, the spin–orbit part in its multicollinear form, which we trust less, differed from the projected form's by a median of 21%, and had the other sign for 6."}, "notes": ["With so heavy an element, second variation can be a third off a self-consistent result.", "The anisotropy is for 0 K, and includes the dipolar energy. We haven't tested the orbital moments against measurements.", "An element's sites are numbered as they come in the structure.", "The remaining notes are on the crystal's structure and ground state.", "r²SCAN can give a metal moments that are too large, or that the real one lacks, and can choose the wrong order."], "values": {"anisotropy_constant_MJ_per_m3": 0.1, "anisotropy_energy_meV_per_magnetic_atom": 0.089, "easy_axis": "c", "direction_is_clear_of_the_k_point_error": true, "spin_magnetisation_T": 0.16, "orbital_moments_μB": {"spins along c": {"Hf": -0.003, "Ni1": 0.069, "Ni4": 0.025, "Cu": 0.004}, "spins along [110]": {"Hf": -0.002, "Ni1": 0.065, "Ni4": 0.023, "Cu": 0.002}}}, "structure": {"cell": {"a": 3.659, "c": 10.744}, "sites": [["Hf", "2g", 0, 0, 0.3247], ["Ni", "1c", 0.5, 0.5, 0], ["Ni", "2e", 0, 0.5, 0.5], ["Ni", "2h", 0.5, 0.5, 0.329], ["Ni", "4i", 0, 0.5, 0.1538], ["Cu", "1a", 0, 0, 0]], "relaxed_in": "r²SCAN", "starting_structure": "a calculated one from the Alexandria database"}, "ground_state": {"method": "r²SCAN", "program": "dft", "energy_above_hull_meV_per_atom": 58, "magnetic_order": "ferromagnetic"}, "notes_on_the_results": {"notes": ["Spin–orbit coupling is added to the collinear state by second variation. In r²SCAN the spin moments within atomic spheres are Hf −0.03, Ni1 0.75, Ni4 0.35, Cu 0.06 μB. The magnetic atoms are taken to be those of Ni1.", "The easy axis is c. Spins at right angles to it, along [110], cost 0.089 meV per magnetic atom more, so K = 0.100 MJ/m³, to within about 0.042 from the k-points and how they are summed.", "In meV per magnetic atom, the energy along [110] less that along c is made of +0.084 from spin–orbit coupling in second variation with smearing, +0.014 from removing the smearing and −0.008 from the dipolar fields between the atoms (without a sample's shape). Half the change in each element's spin–orbit energy is Hf −0.032, Ni +0.002, Cu +0.030. That splits what two elements cause together equally between them, and would add up to the first part if second order were exact. Here the shares add up to +0.000, which is far from it, so they are at best a rough guide to which element causes the anisotropy.", "Orbital moments are means over a site's atoms, projected on orthogonalised (Löwdin) atomic orbitals, in second variation, and positive where parallel to the atom's spin.", "The anisotropy field 2|K|/M would be 1.60 T and the hardness 2.26, but no field, magnetic hardness or energy product is given as a value where μ₀M is under 0.2 T.", "The dipolar part is summed over the spin density of the run without spin–orbit coupling. It leaves out each atom's field on itself, taking an atom to be all the points that lie nearest to it.", "In its projected form, r²SCAN sees the spin density only along the direction that is being tested, so a tilt of the spins away from that direction has no exchange field. Symmetry lets the spins cant when they lie along some of these directions. The projected form leaves out the energy of that canting, which can exceed the whole anisotropy, and reverse its sign.", "By the DFT code's own check, second variation's spin–orbit part may be off even in sign, through terms of higher order in the coupling or too coarse a k-mesh.", "The finest k-mesh has 2,304 points. The directions' energies are summed on it by tetrahedra, which have no smearing but converge more slowly with the k-mesh. The density, the spin and orbital moments and the elements' shares have a Gaussian smearing of 0.1 eV. The PAW data and the cutoff, of 528 eV, are the defaults of the DFT code."]}, "run_times": {"this_property": ["r²SCAN single point (12 atoms, 288 k-points, spin-polarised): 42 s on 8 vCPUs (Intel Xeon).", "NumPy and SciPy, dipolar sum over the spin density: 8 s on 8 vCPUs (Intel Xeon).", "r²SCAN single point with force-theorem magnetic anisotropy, continued from the converged state (12 atoms, 288 k-points, 2,304-point k-mesh for the non-self-consistent bands, spin-polarised): 6.1 min on 8 vCPUs (Intel Xeon).", "Together these used 56 vCPU-minutes."]}}